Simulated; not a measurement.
{"formula": "CoGe", "space_group": "C2/m", "property": "lattice thermal conductivity", "of": {"temperature_K": 300}, "method": {"name": "the phonons' Boltzmann equation with three-phonon, four-phonon and isotope scattering but none by electrons, and wave-like tunnelling between branches, on forces from r²SCAN", "program": "The DFT code, phono3py 4.13 and FourPhonon 1.3, with our own scripts for the force constants", "known_error": "In our test on six metals, against the lattice's part in published calculations that have the electrons' scattering, three came within 15% and three were about 2 to 4 times too high, and four carbides and nitrides that we checked for their high values were 4 to 9 times too high."}, "notes": ["The conductivity is a mean over directions, for the perfect lattice as it is at 0 K, whether or not that survives to this temperature.", "The force constants were fitted to the forces in 178 randomly displaced supercells, without the long-range forces of Born charges, which need a gap.", "In r²SCAN the crystal has no gap, or one of under 0.1 eV. Heat that electrons carry, which is most of a good metal's, is left out, and so is their scattering of phonons. In our test, InAs, InSb and black phosphorus, whose calculated gaps are under 0.1 eV, came within 13% of their measured conductivities. Cu, TiC and θ-TaN came within 15% of the lattice's part in published calculations that have that scattering, but W was 4 times as high. Al was about 2 to 3.5 times as high as published even without it. TiN, HfN, TaC and NbC, which were checked for their high values, were 4 to 9 times as high as published lattice parts.", "The strongest bonds set the cubic forces' share, which says little of a loosely held atom.", "The carriers' medians are weighted by the heat that each mode carries, and that of the free path needn't be the product of the other two. These medians follow whichever modes still carry the heat, so more scattering can raise them.", "Branches are counted from the lowest at each wavevector.", "The phonons' mesh has 1,430 wavevectors, and a listed mode's share of the heat is that of all its equivalent wavevectors together. The modes nearest Γ also stand for the longer waves that the mesh misses, so their shares, and those of the lowest frequencies, depend on the mesh.", "Tunnelling between branches is in the conductivity, and is left out of the shares of the heat and of the medians.", "The grains' walls are taken to scatter every phonon. The values by axis within one grain have the bulk crystal's tunnelling.", "An element's sites are numbered in the order in which the structure lists them.", "The heat capacity and the diffusivity too are the vibrations' alone.", "The supercells' electrons are smeared by 0.2 eV, which weakens any anomaly that comes from the Fermi surface.", "Wavevectors q are in the reciprocal axes of the conventional cell.", "The remaining notes are on the crystal's structure and ground state.", "r²SCAN puts the magnetic metals Cr, Fe and Co too low in energy beside many of their compounds, so one that has been made can seem unstable, most of all where that element is among its competing phases."], "caution": "The crystal's structure or ground state is in some doubt; see the notes after the results.", "values": {"conductivity_W_per_m_K": 4.6, "conductivity_by_axis_W_per_m_K": {"a": 3.5, "b": 5.4, "c": 4.9}, "principal_conductivities_W_per_m_K": [3.3, 5.0, 5.4], "isotopically_pure_conductivity_W_per_m_K": 4.6, "conductivity_in_100_nm_grains_W_per_m_K": 3.4, "conductivity_by_axis_within_one_100_nm_grain_W_per_m_K": {"a": 2.5, "b": 4.1, "c": 3.6}, "frequency_below_which_heat_is_carried_in_100_nm_grains_cm-1": {"50%": 85, "90%": 216}, "percent_of_heat_by_the_lowest_three_branches_in_100_nm_grains": 63, "lattice_thermal_diffusivity_mm2_per_s": 1.6, "isochoric_heat_capacity_MJ_per_m3_K": 2.94, "heat_carriers": {"median_free_path_nm": 22, "median_speed_km_per_s": 2.9, "median_lifetime_ps": 6.0, "percent_of_heat_capacity_that_carries_half_the_heat": 0.8}, "frequency_below_which_heat_is_carried_cm-1": {"50%": 66, "90%": 196}, "percent_of_heat_by_frequency_cm-1": {"0 to 25": 8, "25 to 50": 26, "50 to 75": 21, "75 to 100": 15, "100 to 125": 6, "125 to 150": 5, "150 to 175": 6, "175 to 200": 5, "200 to 225": 3, "225 to 250": 2, "over 250": 4}, "percent_of_heat_by_branch": {"1": 20, "2": 26, "3": 26, "4": 2, "5": 2, "6": 2, "7 to 24": 21}, "modes_that_carry_the_most_heat": [{"branch": 3, "at": "q = (0, 1/13, 1/11)", "equivalent_wavevectors": 4, "frequency_cm-1": 58, "speed_km_per_s": 5.9, "lifetime_ps": 17, "percent_of_heat": 2.6}, {"branch": 2, "at": "q = (0, 0, 1/11)", "equivalent_wavevectors": 2, "frequency_cm-1": 23, "speed_km_per_s": 3.5, "lifetime_ps": 86, "percent_of_heat": 2.6}, {"branch": 3, "at": "q = (0, 1/13, 0)", "equivalent_wavevectors": 2, "frequency_cm-1": 42, "speed_km_per_s": 5.8, "lifetime_ps": 23, "percent_of_heat": 2.2}, {"branch": 3, "at": "q = (0, 0, 1/11)", "equivalent_wavevectors": 2, "frequency_cm-1": 39, "speed_km_per_s": 6.1, "lifetime_ps": 23, "percent_of_heat": 2.0}, {"branch": 3, "at": "q = (1/5, 0, 0)", "equivalent_wavevectors": 2, "frequency_cm-1": 30, "speed_km_per_s": 5.3, "lifetime_ps": 34, "percent_of_heat": 2.0}, {"branch": 3, "at": "q = (1/5, 1/13, 0)", "equivalent_wavevectors": 4, "frequency_cm-1": 54, "speed_km_per_s": 5.8, "lifetime_ps": 12, "percent_of_heat": 1.7}, {"branch": 2, "at": "q = (0, 1/13, 0)", "equivalent_wavevectors": 2, "frequency_cm-1": 26, "speed_km_per_s": 3.7, "lifetime_ps": 43, "percent_of_heat": 1.6}, {"branch": 1, "at": "q = (0, 1/13, 0)", "equivalent_wavevectors": 2, "frequency_cm-1": 24, "speed_km_per_s": 3.4, "lifetime_ps": 50, "percent_of_heat": 1.6}], "heat_capacity_weighted_anharmonic_linewidth_percent_of_frequency": 2.1, "cubic_forces_at_classical_thermal_displacements_percent_of_harmonic": 18, "four_phonon_percent_of_heat_carrying_phonons_scattering": 5, "tunnelling_percent_of_conductivity": 7}, "structure": {"cell": {"a": 11.608, "b": 3.715, "c": 4.873, "beta": 99.31}, "sites": [["Co", "2a", 0, 0, 0], ["Co", "2c", 0, 0, 0.5], ["Co", "4i", 0.1955, 0, 0.3253], ["Ge", "4i", 0.1838, 0, 0.8179], ["Ge", "4i", 0.4312, 0, 0.7197]], "relaxed_in": "r²SCAN", "starting_structure": "a calculated one from the Materials Project"}, "ground_state": {"method": "r²SCAN", "program": "dft", "energy_above_hull_meV_per_atom": 58, "magnetic_order": "none"}, "notes_on_the_results": {"notes": ["The direction of the lowest principal value lies 12° from the normal to b and c.", "The conductivity would be 5% higher without four-phonon scattering, and unchanged in the relaxation-time approximation.", "Our own correction for the longest sound waves, which phono3py's mesh samples poorly, gives 12% of the conductivity.", "Tunnelling isn't calculated again for the mean values without four-phonon scattering, with one isotope of each element and in grains, but is held at 0.34 W/(m K).", "By the fitted force constants, the lowest optical mode at Γ is 116 cm⁻¹, moving the atoms mostly along c, with 71% of its kinetic energy on Co (36% on Co3 and 19% on Co1) and 29% on Ge (20% on Ge2); and the lowest mode of the waves that double the cell, at the zone-boundary point q = (1, 0, 0), is 58 cm⁻¹, moving the atoms mostly along c, with 62% of its kinetic energy on Ge (50% on Ge2 and 13% on Ge1) and 38% on Co (17% on Co2 and 16% on Co1).", "A separate calculation of its harmonic spectrum, by frozen waves, found no imaginary mode at its own wavevectors.", "The remaining notes are on the crystal's structure and ground state.", "The crystal lies 58 meV per atom above another structure of this formula, one built by analogy with a form of NiGe, in space group Pnma."]}, "run_times": {"this_property": ["Drawing of randomly displaced supercells: 2 s on 4 vCPUs (AMD EPYC).", "r²SCAN single point, 182 runs: from 10 s (24 atoms, 48 k-points) to 70 s (40 atoms, 84 k-points) on 16 vCPUs (AMD EPYC), summing to 85 min.", "phono3py and FourPhonon, phonon Boltzmann transport with three-phonon scattering and randomly sampled four-phonon processes, after a fit of force constants to given forces (8 atoms, 1,430 three-phonon q-points): 6.5 min on 16 vCPUs (AMD EPYC).", "Together these used 24 vCPU-hours."]}}